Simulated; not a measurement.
{"formula": "NaLiCeSe3", "space_group": "P2_1/m", "property": "orbital make-up of the electronic states", "method": {"name": "r²SCAN+rVV10, with Löwdin's projections of the states", "program": "our DFT code", "known_error": "In our tests on 61 crystals, our DFT code and VASP agreed within 0.05 eV on a centre and 1 point on a share nine times in ten, but another choice of orbitals often changes a share by 10 to 60% of itself, and typically moves a centre by 0.1 eV, or by 0.3 for an early metal's d and 0.7 for a metal's p."}, "notes": ["Our DFT code projects the states on free atoms' orbitals, made orthogonal by Löwdin's method, and our own script averages over energy, so counts and shares are approximate.", "A shell's centre is the mean energy of the middle 80% of its filled states, over all its element's atoms, and its marks are the means around their 10% and 90% points. Its count includes its share of the bonds, so a formally empty shell has one too.", "Energies are from the valence-band top, and states are counted down to −12 eV, or −17 for Ce 5d and Se 4p. A shell may have gaps between its marks, so its centre is a mean and needn't be a level. Weight in a distant band can pull a mark far out, and the centre too.", "The shares of the highest filled and the lowest empty state are means over any states that are degenerate with them. Those within 0.3 eV can differ, since a flatter band nearby can outweigh that state.", "The rest of the states lies in shells that aren't named, such as most elements' outer s, or in no orbital, as between the atoms. Most metals' empty p shells aren't projected on, so their neighbours' counts and shares take in part of that weight.", "The d shell of Ce is wide enough to take in part of the neighbours' states, so its weight in the filled states can be too high.", "These states are calculated without spin–orbit coupling, which would split Ce 4f and Se 4p.", "The remaining notes are on the crystal's structure and ground state.", "r²SCAN leaves the 4f electron of trivalent Ce at the Fermi level, which can make an insulator a metal. A partly filled 4f shell has several states in r²SCAN, and a calculation can end in one that is up to 0.1 eV per atom above the lowest."], "caution": "The crystal's structure or ground state is in some doubt; see the notes after the results.", "values": {"filled_shells": {"Ce 5d": {"electrons_per_atom": 2.2, "centre_eV": null, "lower_mark_eV": null, "upper_mark_eV": -0.8}, "Ce 4f": {"electrons_per_atom": 1.0, "centre_eV": -0.69, "lower_mark_eV": -1.7, "upper_mark_eV": -0.2}, "Se 4p": {"electrons_per_atom": 4.7, "centre_eV": -1.39, "lower_mark_eV": -2.6, "upper_mark_eV": -0.3}}, "shares_within_0.3_eV_of_the_valence_band_top_percent": {"Se 4p": 82, "Ce 4f": 13, "Ce 5d": 3, "the rest": 2}, "shares_within_0.3_eV_of_the_conduction_band_bottom_percent": {"Ce 4f": 96, "Se 4p": 2, "Ce 5d": 1, "the rest": 1}, "shares_of_the_highest_filled_state_percent": {"Se 4p": 84, "Ce 4f": 13, "Ce 5d": 1, "the rest": 2}, "shares_of_the_lowest_empty_state_percent": {"Ce 4f": 99}}, "structure": {"cell": {"a": 7.125, "b": 4.2, "c": 9.754, "beta": 90.85}, "sites": [["Na", "2e", 0.084, 0.25, 0.1764], ["Li", "2e", 0.7826, 0.25, 0.4853], ["Ce", "2e", 0.4078, 0.25, 0.8108], ["Se", "2e", 0.0854, 0.25, 0.6583], ["Se", "2e", 0.4318, 0.25, 0.3394], ["Se", "2e", 0.7282, 0.25, 0.0067]], "relaxed_in": "r²SCAN+rVV10", "starting_structure": "a calculated one from the Alexandria database"}, "ground_state": {"method": "r²SCAN+rVV10", "program": "our DFT code", "energy_above_hull_meV_per_atom": 47, "magnetic_order": "none"}, "notes_on_the_results": {"notes": ["Part of Ce 5d lies far down, among the s bands, which pull its lower mark down to −10.8 eV, and can pull its centre too, which comes out at −2.77 eV, so neither is given as a value.", "The remaining notes are on the crystal's structure and ground state.", "The crystal's relaxation moved far from the starting structure.", "At its size, the gap in r²SCAN+rVV10 is typically 20 to 40% too narrow, by our tests, and can be under half the real one.", "Its Ce comes out tetravalent, with no moment, which is doubtful in a compound without N, O, F or Cl: in our tests Ce was trivalent in all 30 such compounds that had a gap and a measured structure, though most of their formulas ask for that. So the real crystal, if it exists, may have moments on Ce, and then a narrower gap or none, whatever the method's usual error."]}, "run_times": {"this_property": ["Our DFT code, r²SCAN+rVV10 single point with density of states (12 atoms, 84 k-points, 624-point k-mesh for the density of states): 61 s on 16 vCPUs (Intel Xeon)."]}}